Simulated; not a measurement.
{"formula": "Zr3O3N2", "space_group": "Cmc2_1", "property": "Raman spectrum", "method": {"name": "harmonic modes at Γ, from force constants, Born charges and Raman tensors by perturbation theory in r²SCAN, with Placzek's formula for a powder's areas at 532 nm and 300 K, off resonance", "program": "The DFT code, with our own scripts for the modes, their symmetries and their areas", "known_error": "In our tests on 40 insulators, half of 110 measured Raman lines were met within 1.4%, and nine in ten within 7%; the line of largest area was the one that is measured strongest in 8 of 10 crystals (whose spectra we took from memory), and no efficiency was set against a measured one."}, "notes": ["Strongest means of largest area. Widths aren't calculated, and a narrow line may stand taller.", "Only a few kinds of bond are examined in naming a mode's motion, so it may also stretch others.", "Stability away from Γ wasn't calculated.", "The remaining notes are on the crystal's structure and ground state.", "The gap in r²SCAN is typically 20 to 30% too narrow, by our tests."], "structure": {"cell": {"a": 3.966, "b": 10.741, "c": 10.794}, "sites": [["Zr", "4a", 0, 0.1352, 0], ["Zr", "4a", 0, 0.1372, 0.3839], ["Zr", "4a", 0, 0.1841, 0.69], ["O", "4a", 0, 0.0433, 0.822], ["O", "4a", 0, 0.245, 0.1793], ["O", "4a", 0, 0.308, 0.5203], ["N", "4a", 0, 0.048, 0.5524], ["N", "4a", 0, 0.2924, 0.8636]], "relaxed_in": "r²SCAN", "starting_structure": "a calculated one from the Materials Project"}, "values": {"lines_allowed_by_symmetry": 45, "strongest_line_cm-1": 623, "strongest_line_percent_of_area": 18, "strongest_line_efficiency_1e-9_per_cm_per_sr": 370, "total_efficiency_1e-9_per_cm_per_sr": 2000, "lines": [{"frequency_cm-1": 106, "symmetry": "A2", "area_percent_of_strongest": "<1", "kinetic_energy_and_motion": "Zr 76%, O 18%"}, {"frequency_cm-1": 111, "symmetry": "A1", "area_percent_of_strongest": 4, "kinetic_energy_and_motion": "Zr 80%"}, {"frequency_cm-1": 115, "symmetry": "A2", "area_percent_of_strongest": 2, "kinetic_energy_and_motion": "Zr 87%"}, {"frequency_cm-1": 122, "symmetry": "B1", "area_percent_of_strongest": 5, "kinetic_energy_and_motion": "O 54%, N 33%"}, {"frequency_cm-1": 133, "symmetry": "A1", "area_percent_of_strongest": 5, "kinetic_energy_and_motion": "Zr 89%"}, {"frequency_cm-1": 154, "symmetry": "B2", "area_percent_of_strongest": 3, "kinetic_energy_and_motion": "Zr 95%"}, {"frequency_cm-1": 163, "symmetry": "A2", "area_percent_of_strongest": 39, "kinetic_energy_and_motion": "Zr 41%, O 39%, N 20%"}, {"frequency_cm-1": 166, "symmetry": "B1", "area_percent_of_strongest": 2, "kinetic_energy_and_motion": "Zr 93%"}, {"frequency_cm-1": 178, "symmetry": "B2", "area_percent_of_strongest": "<1", "kinetic_energy_and_motion": "Zr 81%, O 16%"}, {"frequency_cm-1": 183, "symmetry": "B1", "area_percent_of_strongest": 15, "kinetic_energy_and_motion": "Zr 87%"}, {"frequency_cm-1": 188, "symmetry": "A1", "area_percent_of_strongest": 16, "kinetic_energy_and_motion": "Zr 94%"}, {"frequency_cm-1": 201, "symmetry": "A2", "area_percent_of_strongest": 61, "kinetic_energy_and_motion": "Zr 64%, O 34%"}, {"frequency_cm-1": 218, "symmetry": "B2", "area_percent_of_strongest": 1, "kinetic_energy_and_motion": "Zr 75%, O 19%"}, {"frequency_cm-1": 226, "symmetry": "B2", "area_percent_of_strongest": 1, "kinetic_energy_and_motion": "Zr 82%, O 16%"}, {"frequency_cm-1": 249, "symmetry": "A2", "area_percent_of_strongest": "<1", "kinetic_energy_and_motion": "N 75%"}, {"frequency_cm-1": 263, "symmetry": "A1", "area_percent_of_strongest": 2, "kinetic_energy_and_motion": "Zr 46%, O 40%"}, {"frequency_cm-1": 266, "symmetry": "B1", "area_percent_of_strongest": 1, "kinetic_energy_and_motion": "N 64%, O 27%"}, {"frequency_cm-1": 279, "symmetry": "A1", "area_percent_of_strongest": 10, "kinetic_energy_and_motion": "Zr 62%, O 35%"}, {"frequency_cm-1": 289, "symmetry": "B2", "area_percent_of_strongest": 7, "kinetic_energy_and_motion": "Zr 81%, O 16%"}, {"frequency_cm-1": 292, "symmetry": "A1", "area_percent_of_strongest": 15, "kinetic_energy_and_motion": "O 62%, Zr 36%; stretches Zr–O"}, {"frequency_cm-1": 304, "symmetry": "B2", "area_percent_of_strongest": 5, "kinetic_energy_and_motion": "O 71%, Zr 15%; stretches Zr–O"}, {"frequency_cm-1": 336, "symmetry": "A1", "area_percent_of_strongest": 25, "kinetic_energy_and_motion": "O 54%, Zr 28%, N 18%; stretches Zr–O"}, {"frequency_cm-1": 363, "symmetry": "B2", "area_percent_of_strongest": 3, "kinetic_energy_and_motion": "O 66%, Zr 26%"}, {"frequency_cm-1": 363, "symmetry": "A1", "area_percent_of_strongest": 9, "kinetic_energy_and_motion": "O 50%, Zr 47%"}, {"frequency_cm-1": 392, "symmetry": "B2", "area_percent_of_strongest": 18, "kinetic_energy_and_motion": "O 68%, Zr 20%; stretches Zr–O"}, {"frequency_cm-1": 401, "symmetry": "A1", "area_percent_of_strongest": 28, "kinetic_energy_and_motion": "O 69%, Zr 19%; stretches Zr–O"}, {"frequency_cm-1": 419, "symmetry": "B2", "area_percent_of_strongest": 6, "kinetic_energy_and_motion": "O 78%; stretches Zr–O"}, {"frequency_cm-1": 442, "symmetry": "B1", "area_percent_of_strongest": 3, "kinetic_energy_and_motion": "O 64%, N 21%; stretches Zr–O"}, {"frequency_cm-1": 451, "symmetry": "B2", "area_percent_of_strongest": 4, "kinetic_energy_and_motion": "O 67%, N 26%; stretches Zr–O"}, {"frequency_cm-1": 453, "symmetry": "A1", "area_percent_of_strongest": 1, "kinetic_energy_and_motion": "O 85%; stretches Zr–O"}, {"frequency_cm-1": 472, "symmetry": "A2", "area_percent_of_strongest": 10, "kinetic_energy_and_motion": "O 80%; stretches Zr–O"}, {"frequency_cm-1": 497, "symmetry": "A1", "area_percent_of_strongest": 10, "kinetic_energy_and_motion": "N 59%, O 34%; stretches Zr–N"}, {"frequency_cm-1": 510, "symmetry": "B2", "area_percent_of_strongest": 10, "kinetic_energy_and_motion": "N 54%, O 41%; stretches Zr–N and Zr–O"}, {"frequency_cm-1": 517, "symmetry": "A2", "area_percent_of_strongest": 45, "kinetic_energy_and_motion": "N 54%, O 38%; stretches Zr–N and Zr–O"}, {"frequency_cm-1": 518, "symmetry": "A1", "area_percent_of_strongest": 15, "kinetic_energy_and_motion": "N 64%, O 34%; stretches Zr–N and Zr–O"}, {"frequency_cm-1": 522, "symmetry": "B2", "area_percent_of_strongest": 5, "kinetic_energy_and_motion": "N 62%, O 32%; stretches Zr–N and Zr–O"}, {"frequency_cm-1": 554, "symmetry": "A1", "area_percent_of_strongest": 19, "kinetic_energy_and_motion": "N 64%, O 32%; stretches Zr–N"}, {"frequency_cm-1": 569, "symmetry": "B1", "area_percent_of_strongest": 12, "kinetic_energy_and_motion": "N 58%, O 39%; stretches Zr–N and Zr–O"}, {"frequency_cm-1": 601, "symmetry": "B1", "area_percent_of_strongest": 8, "kinetic_energy_and_motion": "O 83%; stretches Zr–O"}, {"frequency_cm-1": 623, "symmetry": "A2", "area_percent_of_strongest": 100, "kinetic_energy_and_motion": "O 71%, N 28%; stretches Zr–O"}, {"frequency_cm-1": 674, "symmetry": "B2", "area_percent_of_strongest": 2, "kinetic_energy_and_motion": "N 77%; stretches Zr–N"}, {"frequency_cm-1": 688, "symmetry": "A1", "area_percent_of_strongest": 6, "kinetic_energy_and_motion": "N 64%, O 34%; stretches Zr–N and Zr–O"}, {"frequency_cm-1": 731, "symmetry": "B2", "area_percent_of_strongest": "<1", "kinetic_energy_and_motion": "O 67%, N 28%; stretches Zr–O"}, {"frequency_cm-1": 782, "symmetry": "A1", "area_percent_of_strongest": 5, "kinetic_energy_and_motion": "N 70%, O 30%; stretches Zr–N"}, {"frequency_cm-1": 797, "symmetry": "B2", "area_percent_of_strongest": 1, "kinetic_energy_and_motion": "N 86%; stretches Zr–N"}], "optical_modes_by_where_symmetry_allows_them": {"Raman": "8A2", "Raman and infrared": "15A1 + 7B1 + 15B2"}, "mean_electronic_permittivity": 5.44}, "ground_state": {"method": "r²SCAN", "program": "dft", "energy_above_hull_meV_per_atom": 67, "magnetic_order": "none"}, "notes_on_the_results": {"notes": ["In the vibration at 623 cm⁻¹, with the largest move of an atom taken as 0.1 Å, the first-order changes of length include −0.08 to +0.08 Å for Zr–N (2.05 to 2.24 Å long, and changing most at 2.13) and −0.10 to +0.10 Å for Zr–O (2.05 to 2.35 Å long, and changing most at 2.09).", "For the three strongest lines, the sites with at least 15% of the kinetic energy are: O3 (49%), N2 (27%) and O2 (21%) in the A2 line at 623 cm⁻¹; O1 (33%), Zr1 (30%) and Zr3 (23%) in the A2 line at 201 cm⁻¹; N2 (54%) and O3 (36%) in the A2 line at 517 cm⁻¹. An element's sites are numbered in the structure's order.", "Polar modes are given at their transverse frequencies, with only the Raman area that is scattered within about 15 cm⁻¹ of those. Their longitudinal and oblique waves scatter at other frequencies, up to 863 cm⁻¹, and are left out of the lines, the total and the shares.", "The remaining notes are on the crystal's structure and ground state.", "Another structure of this formula, one from the Materials Project in space group Cm, lies 64 meV per atom below the crystal."]}, "run_times": {"this_property": ["r²SCAN DFPT Γ-point phonons, permittivity and Born charges with their ground state (16 atoms, 48 k-points, further k-points of its own for the field's response): 32 s on 16 vCPUs (AMD EPYC).", "r²SCAN DFPT Raman tensors and χ⁽²⁾ with their ground state (16 atoms, 12 k-points, 48-point k-mesh for the density and further k-points of its own for the field's response): 80 s on 16 vCPUs (AMD EPYC).", "Together these used 30 vCPU-minutes."]}}